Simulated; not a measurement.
{"formula": "CaAuZnGa2", "space_group": "Imm2", "property": "optical response and colour of a metal", "method": {"name": "r²SCAN", "program": "dft", "known_error": "In our tests on 21 metals, its reflectance near 633 nm missed the measured one by 4 percentage points in the median, but by 19 to 28 in copper, TiN and AuAl₂, and in an earlier test by 38 in VN."}, "notes": ["The spectrum is that of independent particles, without local fields or spin–orbit coupling. The free electrons' damping isn't calculated, but taken as 0.1 eV. The transitions between bands are smeared by 0.1 eV, and their lifetimes, which would smooth peaks and dips, are left out.", "A reflectance is a flat surface's at normal incidence, and the colour is that of its mirror reflection in daylight. They and ε are means over polarisations. The film is free-standing and has that mean ε, and the sunlight is AM1.5G. The sphere is far smaller than the wavelength, and a value for a range is a mean over photon energy. The dip is the lowest clear local minimum from 390 to 750 nm, and its place is only rough.", "r²SCAN puts the filled d bands of Au too high, so any transitions from them begin too low, in a true metal by some tenths of an eV.", "The lowest plasmon is taken as the first energy at which ε₁ rises through zero with an ε₂ under 2, or under 5 if that zero is sharp. The strongest peak of energy loss can lie far higher. Over 8 eV ε₁ often grazes zero, so the plasmon can be many eV wide, and another zero could have counted. Its energy hasn't been tested against measurement."], "structure": {"cell": {"a": 4.151, "b": 4.219, "c": 11.171}, "sites": [["Ca", "2a", 0, 0, 0], ["Au", "2a", 0, 0, 0.3893], ["Zn", "2b", 0, 0.5, 0.7438], ["Ga", "2a", 0, 0, 0.6152], ["Ga", "2b", 0, 0.5, 0.2506]], "relaxed_in": "r²SCAN", "starting_structure": "a calculated one from the Alexandria database"}, "values": {"unscreened_plasma_energy_of_free_electrons_eV": 6.24, "least_unscreened_plasma_energy_over_polarisations_eV": 5.95, "polarisation_of_plasmon_and_onset": "none, as they are those of the mean ε", "lowest_plasmon_eV": 12.47, "interband_onset_eV": null, "reflectance_percent": {"450 nm": 55, "550 nm": 63, "633 nm": 58, "650 nm": 56}, "permittivity_at_633_nm": {"ε1": -0.49, "ε2": 25}, "dip_in_reflectance": {"wavelength_nm": 670, "reflectance_percent": 55}, "interband_ε2": {"0.5 eV": 35, "0.75 eV": 21, "1 eV": 19, "1.25 eV": 18, "1.5 eV": 17, "2 eV": 25, "3 eV": 12, "5 eV": 5.9}, "plasmonic_quality_−ε1/ε2_at_633_nm": 0.02, "colour_CIELAB": {"L*": 83, "a*": -3, "b*": 5, "C*": 6}, "sunlight_absorbed_by_an_opaque_piece_percent": 35, "daylight_through_a_10_nm_film_percent": 21, "width_of_hyperbolic_range_eV": 0.0, "absorption_of_a_small_sphere_in_water_um2_per_um3": {"400 to 700 nm": 17, "700 to 1350 nm": 6.0}, "mean_interband_ε2_from_800_to_2500_nm": 21}, "ground_state": {"method": "r²SCAN", "program": "dft", "energy_above_hull_meV_per_atom": 4, "magnetic_order": "none"}, "notes_on_the_results": {"notes": ["The free electrons' plasma energy is 6.24 eV (6.0 along a, 6.2 along b and 6.6 along c). The mean ε₁ first rises through zero at 1.83 eV, but with an ε₂ of 20 that is too damped to count as a plasmon. The lowest zero that is sharp, or has little loss, is the plasmon at 12.47 eV.", "Up to 8 eV, the mean ε₂ of the transitions between bands has a local peak of 25 at 2.0 eV. It is already over 1 at 0.3 eV, the lowest energy that is looked at, so no onset is given. A clear window, in which it stays under 1 just above the plasmon, is looked for only where the plasmon lies under 5 eV.", "At 633 nm, by axis, ε is 4.3 + 31i along a, −1.6 + 29i along b and −4.2 + 15i along c. Depending on the polarisation, it reflects 58% along a, 60% along b and 55% along c, a contrast of 5 points.", "The absorption of a small sphere of it in water has no strong, clear peak between 0.5 and 5 eV, but rises to 92 μm² per μm³ by 5 eV. The sphere's plasmon needs ε₁ near −3.5 and a small ε₂.", "From 1.64 eV to 2.01 eV, ε₁ is negative for one polarisation and positive for another. But to count as hyperbolic it has to be larger in size than ε₂ in both, and no such range is 0.05 eV wide. Within that stretch it comes nearest at 1.84 eV, where ε is 6.7 + 23i along a, 0.08 + 25i along b and −5.8 + 13i along c."]}, "run_times": {"this_property": ["r²SCAN single point with independent-particle optics (5 atoms, 768 k-points, 384-point k-mesh for the optics, 69 bands, k·p interpolation between the k-points): 69 s on 4 vCPUs (AMD EPYC)."]}}